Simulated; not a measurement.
{"material": "amorphous C₆₂H₂₁Si₁₇ at 2.788 g/cm³", "nominal_atomic_percent": {"C": 62.0, "H": 21.0, "Si": 17.0}, "how_its_cells_were_made": "Learned potentials (NEPs) cooled 6 melts of about 115 atoms (starting temperature 4000 K) at 8.8 to 35 K/ps, at the stated density. Of several coolings of each, the amorphous one of lowest energy was annealed by the learned potential PET-MAD. The amorphous ones were 5 from NEP89. VASP, in r²SCAN+rVV10 without spin, then relaxed each glass's atoms at 0 K. Springs hindered gas molecules from forming while it was hot. The density is an input. So fast a quench leaves far more dangling bonds than a real film has, and the composition may really crystallise or unmix.", "remarks": ["Some of these results are doubtful; see the notes after them."], "cell": "Number 1 of 5. One cell's values scatter about the glass's.", "atoms_in_the_cell": {"C": 72, "H": 24, "Si": 20}, "structure": {"method": "A learned potential's quench, last relaxed in r²SCAN+rVV10 by our DFT code.", "cubic_cell_side_angstrom": 9.525, "positions_angstrom": {"C": [[8.67, 0.92, 6.01], [8.47, 0.59, 3.49], [3.89, 5.32, 4.29], [2.34, 3.36, 6.52], [5.18, 3.05, 6.52], [3.03, 2.64, 5.48], [2.85, 9.16, 4.39], [7.6, 4.99, 5.03], [1.34, 3.62, 8.72], [8.89, 4.27, 7.47], [8.57, 1.74, 2.52], [1.82, 0.29, 3.43], [2.92, 7.65, 3.92], [7.17, 9.38, 3.76], [7.19, 4.26, 9.27], [5.9, 3.8, 8.61], [1.16, 2.11, 1.31], [1.47, 5.58, 7.18], [2.99, 1.81, 8.45], [0.53, 4.72, 8.18], [8.02, 3.63, 5.43], [0.32, 7.6, 8.01], [1.73, 4.55, 6.14], [9.28, 6.79, 5.71], [8.89, 8.18, 5.27], [9.01, 8.78, 7.72], [1.84, 0.95, 0.98], [8.09, 4.24, 2.61], [6.85, 8.1, 1.78], [1.93, 0.85, 9.03], [0.72, 6.79, 6.83], [5.77, 1.21, 7.94], [4.31, 6.46, 2.14], [1.68, 7.26, 1.91], [7.82, 5.24, 7.28], [4.88, 1.46, 4.61], [8.67, 1.6, 8.25], [8.8, 1.92, 6.94], [8.81, 9.11, 6.39], [4.91, 8.73, 3.26], [4.02, 1.73, 3.44], [8.73, 0.29, 8.68], [8.16, 5.33, 3.68], [0.57, 2.32, 2.61], [3.82, 7.79, 2.68], [4.83, 5.47, 3.17], [1.23, 4.53, 4.8], [7.93, 1.49, 1.18], [2.79, 2.46, 4.0], [7.76, 2.87, 3.12], [8.68, 3.26, 6.59], [4.17, 0.3, 3.96], [1.47, 1.73, 3.71], [5.61, 0.58, 9.31], [6.19, 9.18, 2.58], [6.33, 6.55, 8.74], [7.55, 5.68, 8.66], [2.82, 8.29, 1.62], [8.49, 1.36, 4.73], [8.05, 2.65, 4.51], [5.77, 2.69, 7.66], [7.97, 6.05, 6.07], [7.61, 8.09, 4.4], [4.61, 2.14, 2.13], [1.51, 7.26, 3.41], [0.76, 3.18, 0.45], [2.28, 3.0, 7.92], [2.21, 0.06, 1.97], [8.07, 8.46, 1.03], [8.33, 0.18, 0.51], [3.46, 6.61, 4.9], [4.32, 2.11, 5.79]], "H": [[5.94, 1.62, 4.51], [6.77, 7.7, 4.96], [0.62, 3.65, 4.66], [6.68, 2.66, 2.99], [2.61, 6.37, 5.54], [0.94, 1.75, 4.66], [5.84, 5.73, 3.5], [1.01, 1.29, 8.69], [6.46, 7.49, 8.2], [6.55, 0.7, 7.37], [5.75, 7.89, 6.14], [6.5, 4.97, 5.0], [3.64, 2.15, 9.26], [6.91, 4.68, 7.03], [3.85, 1.96, 1.37], [4.56, 0.32, 9.49], [3.96, 4.35, 0.84], [5.14, 4.1, 6.26], [6.08, 9.13, 9.24], [7.19, 6.79, 6.16], [5.2, 3.47, 9.39], [6.64, 0.34, 4.55], [4.31, 4.69, 5.06], [5.26, 8.08, 4.08]], "Si": [[2.88, 8.85, 6.28], [8.39, 2.85, 9.49], [2.56, 4.3, 3.48], [1.9, 8.67, 8.26], [3.62, 7.85, 9.39], [0.36, 4.23, 2.04], [4.98, 5.47, 8.01], [6.08, 1.16, 1.46], [4.85, 3.96, 1.98], [7.76, 6.94, 2.94], [0.39, 5.97, 4.17], [4.47, 7.16, 6.37], [4.07, 0.93, 7.23], [6.82, 4.79, 1.44], [2.84, 5.73, 8.68], [9.25, 6.17, 9.1], [2.61, 5.64, 1.46], [9.44, 7.2, 1.45], [0.31, 8.77, 3.74], [5.76, 6.86, 0.93]]}}, "density": {"method": "It's an input.", "g_per_cm3": 2.79}, "pressure": {"method": "The static pressure at that density, in r²SCAN+rVV10 by our DFT code.", "known_error": "It was within 1.5 GPa of VASP's in 19 films. It depends on the quench, and isn't a prediction of a deposited film's stress.", "caution": "Some of these results are doubtful; see the notes after them.", "gpa": 20.2, "notes_on_the_results": {"caution": ["At this density the quenched network is strongly compressed, so the values below aren't those of a film that is free of stress."]}}, "thermal_conductivity": {"method": "Calculated by the harmonic theory of Allen and Feldman, in r²SCAN+rVV10 without spin, by our plane-wave PAW DFT code. That relaxed the cell's atoms again at its volume, to 0.003 eV/Å, and found its force constants by perturbation theory, at 500 eV and the k-point (¼, ¼, ¼). They were interpolated to 4×4×4 wavevectors. The long-ranged forces of the Born charges are left out in this cell, where the filled and empty levels at that k-point, which may be a defect's, lie within 0.5 eV, and the levels there are smeared by 0.05 eV. A mode's diffusivity sums its couplings to the others by the heat flux, and we gave that sum's delta function a Gaussian's standard deviation of 2.4 meV, which is four spacings of the lower half of the modes. The modes have Bose–Einstein statistics, and the structure is frozen at every temperature. Anharmonicity, the long free paths of sound waves, any electrons' heat and a film's interfaces are left out.", "known_error": "It failed its check, and can read far too low. For 17 films of silicon nitride, silicon and carbon at room temperature, it gave a median 0.7 of the measured value, and 0.4 to 1.0 for eight in ten. It told them apart no better than one constant does. Hydrogenated silicon came out at a third of the measured value, and a bulk diamond-like carbon at under a tenth. Three carbon films read 0.8 to 1.5 at room temperature, and 0.4 to 0.9 at 100 K.", "cautions": ["Some of these results are doubtful; see the notes after them."], "at_300_k_w_per_m_k": 1.2, "along_x_y_and_z_at_300_k_w_per_m_k": [0.881, 1.34, 1.39], "by_temperature_w_per_m_k": {"100 K": 0.395, "150 K": 0.655, "200 K": 0.877, "250 K": 1.06, "300 K": 1.2, "400 K": 1.41, "500 K": 1.55, "600 K": 1.63}, "notes_on_the_results": {"cautions": ["In this cell, halving or doubling the Gaussian changes the value at 100 K by 18%."]}}, "notes_on_the_results": {"remarks": ["1 of the 6 melts ended with crystallites or stacked layers, and is left out."]}, "run_times": ["r²SCAN+rVV10 relaxation, perturbation theory and Allen–Feldman sums in our DFT code (116 atoms): 393 s on 16 vCPUs (AMD EPYC)."]}